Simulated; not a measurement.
{"formula": "WMo2Se6", "space_group": "P3m1", "property": "piezoelectric response", "method": {"name": "r²SCAN+rVV10, from the Berry phases and stresses of strained cells, the Born charges and the vibrations at Γ, at 0 K, with the response to a field in r²SCAN", "program": "dft", "known_error": "In our tests of r²SCAN on three crystals like wurtzite, d₃₃ was 2 to 20% from the measured one, and a soft crystal's coefficients, or those whose electrons' and atoms' parts largely cancel, can be much further off."}, "notes": ["The coefficients are the independent ones of one domain, in Voigt's notation, with x along a and y in the plane of a and b. e is for a held strain, and d for a free crystal. Both change sign in the inverted crystal.", "The values leave out spin–orbit coupling."], "caution": "Some of these results are doubtful; see the notes after them.", "structure": {"cell": {"a": 3.303, "c": 20.275}, "sites": [["W", "1a", 0, 0, 0], ["Mo", "1a", 0, 0, 0.3535], ["Mo", "1b", "1/3", "2/3", 0.6765], ["Se", "1a", 0, 0, 0.5947], ["Se", "1a", 0, 0, 0.7583], ["Se", "1b", "1/3", "2/3", 0.0821], ["Se", "1b", "1/3", "2/3", 0.2718], ["Se", "1b", "1/3", "2/3", 0.4353], ["Se", "1b", "1/3", "2/3", 0.9179]], "relaxed_in": "r²SCAN+rVV10", "starting_structure": "a calculated one from the Alexandria database"}, "values": {"largest_longitudinal_e_C_per_m2": null, "largest_longitudinal_d_pC_per_N": null, "largest_shear_d_pC_per_N": null, "size_of_hydrostatic_d_pC_per_N": null, "largest_longitudinal_g_mV_m_per_N": null, "largest_thickness_coupling_k2_percent": null, "largest_shear_thickness_coupling_k2_percent": null, "largest_clamped_film_e31f_C_per_m2": null, "largest_harvesting_figure_GPa": null, "e_C_per_m2": null, "d_pC_per_N": null}, "ground_state": {"method": "r²SCAN+rVV10", "program": "dft", "energy_above_hull_meV_per_atom": 9, "magnetic_order": "none"}, "notes_on_the_results": {"notes": ["No reliable coefficients were found. With the atoms free, the lowest eigenvalue of the elastic constants, which counts a shear's constant twice, is −305.0 GPa, and still −13.5 GPa with the vibrations and strains stiffened by their likely error, so in this method the structure is mechanically unstable. The lowest eigenvalue belongs to the strain ε₄, with x along a and y in the plane of a and b. What the strained cells gave in r²SCAN+rVV10 follows. Those numbers are for a cell that is held in this shape, and don't count as results. Elastic constants, with the atoms free and no field: C₁₁ = 186, C₁₂ = 42.6, C₁₃ = 8.9, C₃₃ = 42.2, C₄₄ = −153 and C₁₄ = 0.0 GPa. Piezoelectric stress coefficients, with x along a and y in the plane of a and b: e₁₅ = −0.01, e₂₂ = −0.11, e₃₁ = 0.00 and e₃₃ = 0.00 C/m².", "The lowest vibration at Γ, at 4 cm⁻¹, is too near zero to tell whether the crystal would distort.", "The remaining notes are on the crystal's structure and ground state.", "At its size, the gap in r²SCAN+rVV10 is typically 20 to 40% too narrow, by our tests, and can be under half the real one."]}, "run_times": {"this_property": ["r²SCAN+rVV10 finite-difference Γ-point phonons with their ground state (9 atoms, 144 k-points): 89 s on 16 vCPUs (AMD EPYC).", "r²SCAN DFPT permittivity and Born charges with their ground state (9 atoms, 144 k-points, further k-points of its own for the field's response): 29 s on 16 vCPUs (AMD EPYC).", "r²SCAN+rVV10 single point with Berry-phase polarisation, 5 runs (9 atoms, 200 k-points): 19 to 38 s each on 4 vCPUs (AMD EPYC), summing to 2.6 min.", "Together these used 42 vCPU-minutes."]}}